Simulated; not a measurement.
{"material": "amorphous Si₄₇Al₂₉Li₁₇Ba₇ oxide", "nominal_atomic_percent": {"Al": 11.46, "Ba": 2.77, "Li": 6.72, "O": 60.47, "Si": 18.58}, "how_its_cells_were_made": "The learned potential PET-MAD-S 1.6 cooled 6 melts of about 100 atoms (starting temperature 4000 to 4500 K) at 110 to 120 K/ps, with its pressure corrected to DFT's, to 45% of their starting temperature, and then to 300 K in a few ps. VASP, in r²SCAN+rVV10 without spin, then relaxed each glass's atoms and volume at 0 K. Springs kept the hot anions from pairing. So fast a quench leaves more disorder than a real glass has, and the composition may really crystallise or unmix.", "cell": "Number 3 of 6. One cell's values scatter about the glass's.", "atoms_in_the_cell": {"Al": 11, "Ba": 2, "Li": 7, "O": 60, "Si": 19}, "structure": {"method": "A learned potential's quench, last relaxed in r²SCAN+rVV10 by our DFT code.", "cubic_cell_side_angstrom": 10.916, "positions_angstrom": {"Al": [[6.73, 5.87, 6.43], [4.15, 5.32, 6.79], [5.98, 2.73, 6.5], [1.19, 3.55, 9.27], [2.11, 0.58, 8.31], [8.17, 10.25, 3.57], [1.29, 10.71, 0.45], [7.75, 7.91, 0.55], [9.75, 4.06, 0.26], [0.62, 8.6, 6.41], [5.62, 9.22, 2.76]], "Ba": [[1.24, 4.27, 3.68], [4.47, 8.57, 10.35]], "Li": [[2.44, 5.8, 9.39], [4.91, 1.91, 0.7], [1.32, 2.07, 6.26], [7.55, 1.89, 10.77], [0.56, 10.63, 3.59], [9.26, 4.52, 6.83], [6.83, 6.95, 3.38]], "O": [[8.49, 3.12, 1.1], [3.63, 0.34, 9.2], [1.25, 7.03, 6.6], [5.91, 10.3, 8.45], [0.88, 0.7, 9.93], [1.8, 9.26, 10.61], [4.22, 9.82, 1.93], [1.36, 9.62, 7.89], [7.85, 0.32, 6.86], [5.45, 1.82, 5.12], [7.74, 2.92, 6.56], [10.91, 4.68, 5.98], [10.41, 4.93, 1.68], [9.17, 2.08, 8.55], [8.23, 8.57, 3.9], [0.8, 1.72, 4.24], [1.1, 5.02, 8.34], [1.96, 4.35, 10.67], [5.38, 2.0, 7.94], [10.0, 1.76, 6.14], [2.3, 0.64, 1.58], [6.39, 10.72, 3.64], [6.93, 2.42, 3.03], [4.64, 1.42, 2.54], [9.91, 10.71, 8.75], [1.31, 9.59, 5.14], [9.41, 2.88, 3.69], [6.38, 8.28, 1.53], [5.14, 6.87, 6.45], [7.79, 6.5, 5.24], [3.81, 9.19, 5.99], [9.51, 0.24, 4.11], [9.06, 5.16, 10.04], [1.54, 2.27, 8.15], [6.47, 9.08, 6.22], [4.21, 5.75, 0.02], [10.67, 8.16, 9.14], [8.86, 7.07, 1.5], [8.16, 8.9, 8.18], [3.2, 10.89, 4.06], [2.62, 4.94, 6.11], [8.13, 10.46, 1.86], [3.23, 4.37, 2.21], [8.05, 4.96, 2.88], [5.93, 1.07, 10.41], [4.33, 3.4, 10.74], [9.87, 8.27, 5.95], [2.55, 7.5, 9.02], [9.97, 6.57, 3.81], [5.62, 4.47, 6.23], [10.79, 10.3, 1.43], [8.84, 9.23, 10.69], [4.21, 5.02, 8.5], [5.33, 8.1, 4.08], [7.74, 5.7, 7.82], [10.71, 2.91, 10.22], [2.57, 0.59, 6.55], [7.16, 7.07, 10.06], [6.52, 4.55, 9.83], [9.25, 0.91, 10.87]], "Si": [[5.14, 8.35, 5.66], [1.39, 8.56, 9.18], [9.31, 10.49, 0.84], [10.15, 1.67, 4.51], [4.93, 4.67, 9.88], [9.36, 5.91, 2.44], [3.29, 4.45, 0.67], [10.24, 1.3, 9.59], [7.68, 5.66, 9.43], [1.16, 5.44, 6.77], [5.19, 0.81, 9.01], [8.22, 3.33, 2.67], [8.67, 1.71, 7.07], [2.72, 10.32, 5.5], [9.03, 7.51, 4.84], [3.5, 0.22, 2.51], [7.11, 9.91, 7.45], [5.85, 1.4, 3.65], [9.45, 9.23, 9.1]]}}, "density": {"method": "The volume that VASP's r²SCAN+rVV10 gave after the learned potential's quench.", "known_error": "It was 4% from the measured density (root mean square) in 45 oxide glasses and dense films.", "g_per_cm3": 2.7}, "thermal_conductivity": {"method": "Calculated by the harmonic theory of Allen and Feldman, in r²SCAN+rVV10 without spin, by our plane-wave PAW DFT code. That relaxed the cell's atoms again at its volume, to 0.003 eV/Å, and found its force constants by perturbation theory, at 500 eV and Γ. They were interpolated to 4×4×4 wavevectors, with the long-ranged forces of the Born charges. A mode's diffusivity sums its couplings to the others by the heat flux, and we gave that sum's delta function a Gaussian's standard deviation of 1.4 meV, which is four spacings of the lower half of the modes. The modes have Bose–Einstein statistics, and the structure is frozen at every temperature. Anharmonicity, the long free paths of sound waves, any electrons' heat and a film's interfaces are left out.", "known_error": "It usually reads low, and it failed its check on films. For about 55 bulk oxide glasses at room temperature, it gave a median 0.8 of the measured value, and 0.65 to 1.1 for eight in ten. About a quarter of those were measured as diffusivities, which we multiplied by our own heat capacities. For 19 oxide and nitride films the median was 0.8 too, but that range was 0.5 to 1.6, and it predicted the changes between one laboratory's films no better than assuming none. In–Zn and In–Ga–Zn oxides read 0.45 to 0.75, and no oxide of Hf or Zr could be checked. Other temperatures are nearly unchecked, and the cold values can be much lower still, as Si₃N₄'s was at 100 K.", "at_300_k_w_per_m_k": 0.897, "along_x_y_and_z_at_300_k_w_per_m_k": [0.893, 0.855, 0.943], "by_temperature_w_per_m_k": {"100 K": 0.427, "150 K": 0.607, "200 K": 0.735, "250 K": 0.828, "300 K": 0.897, "400 K": 0.989, "500 K": 1.05, "600 K": 1.08}}, "dielectric_response": {"method": "Perturbation theory in r²SCAN+rVV10 by our DFT code, on a shifted 2×2×2 mesh, with the ions' part from the harmonic modes at Γ. One soft mode can dominate that part in a cell.", "known_error": "These weren't themselves checked against measurements. In 356 oxide cells both constants were a median 2% above those of a method in VASP, whose static constant erred by about 25% against measured oxides. That one was 1.6 to 1.8 times too high for five of nine films with much La or Zr, and only 0.4 to 0.6 of the four highest measured constants, those of Nb₂O₅, SrTa₂O₆, LaLuO₃ and a bismuth borate.", "electronic_dielectric_constant": 2.43, "static_dielectric_constant": 6.48, "mean_born_charges_e": {"Al": 2.7, "Ba": 2.58, "Li": 1.07, "O": -1.69, "Si": 3.1}}, "run_times": ["r²SCAN+rVV10 relaxation, perturbation theory with a field and Allen–Feldman sums in our DFT code (99 atoms): 407 s on 16 vCPUs (AMD EPYC)."]}